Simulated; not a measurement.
{"formula": "Cs2HgSe2", "space_group": "Pbam", "property": "an insulator's quasiparticle gap, as photoemission measures it", "method": {"name": "G₀W₀, starting from the crystal as relaxed in r²SCAN+rVV10", "program": "dft", "settings": {"start": "HSE06"}, "as_run": ["G₀W₀ from HSE06, by the DFT code, on the structure that r²SCAN+rVV10 relaxed in the DFT code, with the screening's full dependence on frequency and without spin–orbit coupling or phonons."], "by_quantity": ["band gap, least direct gap: G₀W₀ from HSE06"], "in_general": "One step of many-body perturbation theory corrects a starting functional's band edges for screened exchange and correlation. Excitons, phonons and spin–orbit coupling, which usually lower absorption edges, are left out. Started from r²SCAN it averaged 0.1 eV above 24 simple solids' measured gaps, and started from HSE06 0.3, scattering by 0.2. From r²SCAN, shallow filled d levels left gaps too narrow, by 1.4 eV in CuCl and 0.5 in ZnO, probably partly because our basis is incomplete. The DFT code calculates the quasiparticle levels. Our own scripts extrapolate them in plane waves and k-points, interpolate the corrections onto the crystal's denser bands, and for heavy atoms may estimate spin–orbit coupling from its effect in r²SCAN."}, "notes": ["G₀W₀ from HSE06, by the DFT code, on the structure that r²SCAN+rVV10 relaxed in the DFT code, with the screening's full dependence on frequency and without spin–orbit coupling or phonons."], "structure": {"cell": {"a": 8.221, "b": 10.265, "c": 4.734}, "sites": [["Cs", "4g", 0.1057, 0.3314, 0], ["Hg", "2b", 0, 0, 0.5], ["Se", "4h", 0.2282, 0.5933, 0.5]], "relaxed_in": "r²SCAN+rVV10", "starting_structure": "a measured one from the Crystallography Open Database"}, "values": {"band_gap_by_G₀W₀_from_HSE06_in_eV": 3.92, "least_direct_gap_by_G₀W₀_from_HSE06_in_eV": 3.95, "excess_of_the_least_direct_gap_over_the_band_gap_by_G₀W₀_from_HSE06_in_eV": 0.03}, "notes_on_the_results": {"notes": ["Band gap by G₀W₀: 3.92 eV, indirect, from the zone-boundary point k = (0.5, 0, 0) to Γ. The least direct gap is 3.95 eV, at Γ. Other k-points, in another valley or along a flat band, lie so near an edge in energy that whether the gap is direct is too close to tell. Taken at face value, the valence band is 0.02 eV lower at the zone-boundary point k = (0.5, 0.5, 0) than at the zone-boundary point k = (0.5, 0, 0). Here k is in the reciprocal axes of the conventional cell.", "In HSE06, G₀W₀'s two edge states lie 2.86 eV apart. With bare exact exchange in place of HSE06's exchange and correlation they would lie 8.5 eV apart, so screening takes back 4.5 eV. The quasiparticles' weights Z are 0.79 at the top and 0.83 at the bottom.", "Convergence: 16 k-points, with the screening and the empty bands cut off at 100 eV, give an unconverged 3.85 eV. Extrapolating the mesh, from 8 and 16 points, changes that by +0.01 eV. Extrapolating the basis, by runs with harder PAW files and cutoffs of up to 260 eV on a coarser mesh, from r²SCAN, and by a remainder that is fitted to higher cutoffs in small cells, changes it by +0.06 eV. The numerical error is about ±0.05 eV, mostly from the basis.", "Spin–orbit coupling narrows r²SCAN's gap by 0.09 eV."], "on_the_method": {"caveats": ["The numerical error is about ±0.05 eV, mostly from the basis."], "uncertainty_of_the_calculation": {"band gap": "0.05 eV"}}}, "run_times": {"this_calculation": ["G₀W₀@HSE06 quasiparticle energies with their ground state, 2 runs (10 atoms, 977 bands, 100 eV screening cutoff): 99 s (8 k-points) and 2.6 min (16 k-points) on 16 vCPUs (Intel Xeon).", "G₀W₀@r²SCAN quasiparticle energies with their ground state, 3 runs (10 atoms, 2 k-points): from 15 s (977 bands, 100 eV screening cutoff) to 92 s (1,993 bands, 165 eV screening cutoff) on 4 vCPUs (AMD EPYC), summing to 2.5 min.", "G₀W₀@r²SCAN quasiparticle energies with their ground state (10 atoms, 2 k-points, 3,873 bands, 260 eV screening cutoff): 74 s on 60 vCPUs (AMD EPYC).", "r²SCAN+rVV10 single point with band energies (10 atoms, 45 k-points, bands at 2 k-points): 7 s on 4 vCPUs (AMD EPYC).", "r²SCAN single point, 2 runs (10 atoms): 19 s (45 k-points) and 20 s (96 k-points) on 4 vCPUs (AMD EPYC).", "r²SCAN single point with band energies (10 atoms, 45 k-points, bands at 54 k-points): 10 s on 16 vCPUs (AMD EPYC).", "r²SCAN single point with band energies, 3 runs (10 atoms, 45 k-points): from 7 s (bands at 1 k-point) to 19 s (bands at 7 k-points) on 4 vCPUs (AMD EPYC), summing to 42 s.", "r²SCAN+SOC single point with band energies (10 atoms, 45 k-points, with a search for the band edges over many further k-points): 13 s on 16 vCPUs (AMD EPYC).", "Together these used 2.7 vCPU-hours."]}}